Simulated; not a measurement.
{"formula": "NdScO3", "space_group": "Pnma", "property": "the elastic constants, and the bulk, shear and Young's moduli, in a hybrid", "method": {"name": "small strains in a hybrid, starting from the crystal as relaxed in r²SCANh", "program": "dft", "run_in": "r²SCANh", "as_run": ["The DFT code strained the relaxed crystal in r²SCANh. Its stresses are corrected for a coarse k-mesh by runs of r²SCAN."], "in_general": "The crystal is strained slightly along each independent direction, in the hybrid that relaxed it and its own magnetic order. Each cell's atoms are relaxed on a coarse k-mesh, and r²SCAN's change of stress on a fine one corrects for that, except in a magnetic or correlated insulator, or where a strain nearly closes r²SCAN's gap. The moduli are Hill's means at 0 K. The DFT code relaxes the crystal and each strained cell's atoms, and gives the stresses. Our own scripts combine them and fit the constants.", "caveats": ["Our PAW files hold the 4f electrons of Nd in the core, as those of a trivalent ion, so its 4f moments and levels are left out unless a method treats that shell by name."]}, "notes": ["The DFT code strained the relaxed crystal in r²SCANh. Its stresses are corrected for a coarse k-mesh by runs of r²SCAN."], "values": {"bulk_modulus_in_GPa": 178, "shear_modulus_in_GPa": 91, "Young's_modulus_in_GPa": 233}, "structure": {"cell": {"a": 5.791, "b": 8.006, "c": 5.569}, "sites": [["Nd", "4c", 0.056, 0.25, 0.4845], ["Sc", "4a", 0, 0, 0], ["O", "4c", 0.4598, 0.25, 0.608], ["O", "8d", 0.2004, 0.5572, 0.6992]], "relaxed_in": "r²SCANh", "starting_structure": "a measured one from the Crystallography Open Database"}, "notes_on_the_results": {"notes": ["Elastic constants in GPa (atoms relaxed under strains of about 1%, x along a and y in the plane of a and b): C₁₁ = 295, C₁₂ = 118, C₁₃ = 133, C₂₂ = 271, C₂₃ = 117, C₃₃ = 301, C₄₄ = 92.5, C₅₅ = 88.1, C₆₆ = 110.", "A polycrystal, by Hill's mean: bulk modulus 178 GPa, shear modulus 90.8 GPa, Young's modulus 233 GPa, Poisson's ratio 0.28.", "Held at the hybrid's lattice and not its own, and with its atoms relaxed, r²SCAN gives a bulk modulus of 178 GPa and a shear modulus of 89.2 GPa."]}, "run_times": {"this_calculation": ["r²SCAN relaxation in a fixed cell for the elastic constants, 7 runs (20 atoms, 72 k-points): from 15 s to 27 s (both of those: 5 steps) on 16 vCPUs (AMD EPYC), summing to 2.3 min.", "r²SCANh relaxation in a fixed cell for the elastic constants, 6 runs (20 atoms, 18 k-points): from 1.8 min (4 steps) to 3.5 min (5 steps) on 16 vCPUs, summing to 15 min.", "r²SCAN single point for the elastic constants, 12 runs (20 atoms): from 8 s (18 k-points) to 22 s (72 k-points) on 4 vCPUs, summing to 2.7 min.", "Together these used 4.9 vCPU-hours."]}}